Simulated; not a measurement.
{"formula": "Ti2TaO6", "space_group": "C2/m", "property": "effective masses", "method": {"name": "r²SCAN+U without spin–orbit coupling or phonons, as the bare bands' conductivity masses, averaged over each edge's carriers at 300 K", "program": "The DFT code and BoltzTraP2 26.3.1"}, "notes": ["A carrier's mass is the harmonic mean over directions.", "The distance to the next band is the least at one k-point, among the states within 0.1 eV of the edge.", "The moments are held in their order, which a real crystal may have lost at 300 K. Another order, even of nearly the same energy, can halve or double a heavy mass.", "These masses can depend strongly on the U, and with the same U two codes differed by a quarter in one of our tests. Real carriers in such a crystal may hop as small polarons, which are left out.", "The remaining notes are on the crystal's structure and ground state.", "r²SCAN+U can choose the wrong magnetic order, or give one to a crystal that really has none.", "A U can give moments to a compound with one d electron that really has none, as it does the metal SrVO₃, and VO₂, whose ions really pair."], "caution": "Some of these results are doubtful; see the notes after them.", "structure": {"cell": {"a": 5.006, "b": 8.608, "c": 4.472, "beta": 91.35}, "sites": [["Ti", "4g", 0, 0.3413, 0], ["Ta", "2c", 0, 0, 0.5], ["O", "4i", 0.327, 0, 0.2528], ["O", "8j", 0.165, 0.1639, 0.7612]], "relaxed_in": "r²SCAN+U (U = 1.4 eV on Ti)", "starting_structure": "a calculated one, made by putting other elements into a structure from the Materials Project or the Crystallography Open Database and relaxing it with the learned potential PET-OMat"}, "values": {"electron_mass_mₑ": 1.4, "electron_masses_by_direction_mₑ": {"at 17° from [10−1]": 1.2, "along b": 1.6, "at 23° from [101]": 1.6}, "electron_density_of_states_mass_mₑ": 2.4, "effective_density_of_conduction_states_at_300_K_per_cm3": 9e+19, "distance_to_the_next_conduction_band_of_its_spin_eV": 0.27, "hole_mass_mₑ": 4.5, "hole_masses_by_direction_mₑ": {"along b": 2.0, "at 11° from [10−1]": 8.8, "at 18° from [101]": 18}, "hole_density_of_states_mass_mₑ": 7.8, "effective_density_of_valence_states_at_300_K_per_cm3": 5.5e+20, "distance_to_the_next_valence_band_of_its_spin_eV": 2.41}, "ground_state": {"method": "r²SCAN+U", "program": "dft", "energy_above_hull_meV_per_atom": 48, "magnetic_order": "antiferromagnetic"}, "notes_on_the_results": {"notes": ["The gap of these bands, 0.79 eV, is well under HSE06's, 1.41, but HSE06 can overstate the gaps of such compounds, so either may be the nearer.", "The magnetic cell is twice as large as the crystal's primitive cell. That folds the bands, so the next band can be the same one, brought from another wavevector.", "The remaining notes are on the crystal's structure and ground state.", "The crystal's relaxation began in space group P-31m with 9 atoms in the primitive cell, and didn't keep that symmetry.", "Another structure of this formula, one built by analogy with a form of TaV₂O₆, in space group P4_2/mnm, lies 36 meV per atom below the crystal."], "on_the_method": {"known_error": "We have no test on magnets or on bands as narrow as its holes', whose masses depend strongly on the functional and the U, and whose real carriers often hop as small polarons."}}, "run_times": {"this_property": ["r²SCAN+U single point with band energies, 6 runs (18 atoms, 216 k-points, spin-polarised): from 18 s (bands at 1 k-point) to 50 s (bands at 285 k-points) on 16 vCPUs (AMD EPYC), summing to 3.7 min.", "BoltzTraP2, band interpolation and Boltzmann transport (18 atoms, 8 bands, 588 irreducible k-points): 7 s on 4 vCPUs (Intel Xeon).", "Together these used 59 vCPU-minutes."]}}